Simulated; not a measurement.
{"formula": "BaSr4Pd2", "space_group": "Ima2", "property": "orbital make-up of the electronic states", "method": {"name": "r²SCAN, with Löwdin's projections of the states", "program": "our DFT code", "known_error": "In our tests on 61 crystals, our DFT code and VASP agreed within 0.05 eV on a centre and 1 point on a share nine times in ten, but another choice of orbitals often changes a share by 10 to 60% of itself, and typically moves a centre by 0.1 eV, or by 0.3 for an early metal's d and 0.7 for a metal's p."}, "notes": ["Our DFT code projects the states on free atoms' orbitals, made orthogonal by Löwdin's method, and our own script averages over energy, so counts and shares are approximate.", "A shell's centre is the mean energy of the middle 80% of its filled states, over all its element's atoms, and its marks are the means around their 10% and 90% points. Its count includes its share of the bonds, so a formally empty shell has one too.", "Energies are from the Fermi level, and states are counted down to −12 eV, or −17 for Ba 5p. A shell may have gaps between its marks, so its centre is a mean and needn't be a level. Weight in a distant band can pull a mark far out, and the centre too.", "Densities of states are of both spins, and are converged to about 5%, except beside narrow peaks and in dips. Those at the Fermi level are averaged over about 0.1 eV, so beside a steep edge they take in its tail.", "The rest of the states lies in shells that aren't named, such as most elements' outer s, or in no orbital, as between the atoms. Most metals' empty p shells aren't projected on, so their neighbours' counts and shares take in part of that weight.", "The empty d shells of Ba and Sr are projected on for the shares, and not for the counts.", "The d shells of Ba and Sr are wide enough to take in part of the neighbours' states, so their weight at the Fermi level can be too high.", "These states are calculated without spin–orbit coupling, which would split Ba 5p."], "values": {"filled_shells": {"Ba 5p": {"electrons_per_atom": 6.0, "centre_eV": -14.57, "lower_mark_eV": -14.6, "upper_mark_eV": -14.5}, "Pd 4d": {"electrons_per_atom": 9.7, "centre_eV": -2.79, "lower_mark_eV": -3.1, "upper_mark_eV": -2.6}}, "states_at_the_fermi_level_per_eV_per_atom": 0.62, "mean_states_per_eV_per_atom_in_ranges_from_the_fermi_level": {"−1.5 to 0 eV": 0.55, "−0.3 to 0 eV": 0.6, "0 to 0.3 eV": 0.75, "0 to 1.5 eV": 1.05}, "shares_at_the_fermi_level_percent": {"Sr 4d": 53, "Ba 5d": 21, "Pd 4d": 3, "the rest": 24}, "states_at_the_fermi_level_per_eV_per_atom_of_its_element": {"Ba 5d": 0.89, "Sr 4d": 0.57, "Pd 4d": 0.066}}, "structure": {"cell": {"a": 8.595, "b": 18.371, "c": 7.323}, "sites": [["Ba", "4b", 0.25, 0.1022, 0], ["Sr", "4b", 0.25, 0.5045, 0.0068], ["Sr", "4b", 0.25, 0.6154, 0.4903], ["Sr", "8c", 0.0052, 0.6878, 0.0325], ["Pd", "4a", 0, 0, 0.7927], ["Pd", "4b", 0.25, 0.7409, 0.7708]], "relaxed_in": "r²SCAN", "starting_structure": "a calculated one from the Alexandria database"}, "ground_state": {"method": "r²SCAN", "program": "our DFT code", "energy_above_hull_meV_per_atom": 68, "magnetic_order": "none"}, "notes_on_the_results": {"notes": ["Within 1.5 eV of the Fermi level the density of states, per eV and atom and averaged over about 0.1 eV, is highest (1.72) at the upper end of that range. Within 1.5 eV of the Fermi level it is lowest (0.42) at −1.35 eV."]}, "run_times": {"this_property": ["Our DFT code, r²SCAN single point with density of states, 2 runs (14 atoms, 5×5×5 k-mesh, 10×10×10 k-mesh for the density of states): 2.9 to 4.0 min each on 16 vCPUs.", "Of these, the runs added for the analysis of the shells (methods run: r²SCAN) used 65 vCPU-minutes.", "Of these, the runs added for the analysis of the Fermi level (methods run: r²SCAN) used 46 vCPU-minutes.", "A calculation may also rest on runs that weren't added for it."]}}